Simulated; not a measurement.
{"formula": "CaAgMgF6", "space_group": "P4_2nm", "property": "refractive index and optical absorption", "method": {"name": "r²SCAN by independent particles, moved to HSE06's gap, without excitons, local fields, phonons or spin–orbit coupling", "program": "dft", "known_error": "We have no test on magnets, and in our tests on 54 other crystals with direct gaps over 1.2 eV, it missed the refractive index measured below the gap by 3% on average."}, "notes": ["The onsets share the error of HSE06's gap. We have no test on such magnets, and in our tests on 44 magnetic insulators of 3d metals HSE06 missed the measured gap by 0.7 eV on average.", "The remaining notes are on the crystal's structure and ground state.", "r²SCAN can choose the wrong magnetic order, or give one to a crystal that really has none."], "caution": "Some of these results are doubtful; see the notes after them.", "values": {"refractive_index_at_long_wavelengths": 1.55, "electronic_permittivity": 2.4, "refractive_index_at_589_nm": 1.59, "refractive_index_at_589_nm_by_polarisation": {"across c": 1.62, "along c": 1.55}, "birefringence_at_long_wavelengths": 0.044, "birefringence_at_589_nm": 0.07, "abbe_number": null, "onset_of_direct_absorption_at_1_per_μm_eV": 2.57, "onset_above_band_gap_eV": 0.0, "onset_of_direct_absorption_at_10_per_μm_eV": 3.24, "direct_absorption_at_589_nm_per_μm": 0, "efficiency_of_an_ideal_solar_cell_0.5_μm_thick_by_direct_absorption_percent": 3.4}, "structure": {"cell": {"a": 4.888, "c": 10.283}, "sites": [["Ag", "2a", 0, 0, 0], ["Ca", "2a", 0, 0, 0.3279], ["Mg", "2a", 0, 0, 0.6662], ["F", "4c", 0.185, 0.185, 0.8129], ["F", "4c", 0.1958, 0.1958, 0.5108], ["F", "4c", 0.2173, 0.2173, 0.1653]], "relaxed_in": "r²SCAN", "starting_structure": "a calculated one from the Alexandria database"}, "ground_state": {"method": "r²SCAN", "program": "dft", "energy_above_hull_meV_per_atom": 86, "magnetic_order": "antiferromagnetic"}, "notes_on_the_results": {"notes": ["Every transition is moved up by 1.81 eV, which makes the least direct gap 2.57 eV, as in HSE06. That is also its band gap.", "The transition across r²SCAN's least direct gap is forbidden or nearly so: its Kane energy 2|p|²/m is under 0.01 eV. No transition at that point up to 3.0 eV higher has a mean Kane energy of 1 eV.", "Some polarisation reaches 1 per μm at 2.57 eV, and each has done so by 3.20 eV. But they don't all reach it at once until 3.94 eV. By axis, it is first reached at 2.58 eV across c and 2.57 eV along c.", "Up to 10 eV, the mean ε₂, smoothed by 0.1 eV, has peaks of 1.8 at 3.3 eV and 2.2 at 6.1 eV.", "The mean index rises by 0.0892 from 656 to 486 nm, for an Abbe number of 6.7, which doesn't count, since the crystal absorbs at or near those wavelengths.", "Sunlight (AM1.5G) offers 5.3 mA/cm² above the band gap of 2.57 eV, of which a film 500 nm thick on a mirror, with no reflection at its front, absorbs 1.7. With only the radiative loss of a perfect absorber with that gap, a film's efficiency would be 3.4%. That is as uncertain as the absorption near the edge.", "The shift exceeds the gap that it corrects, so the strength of the absorption near the edge is uncertain. Where that absorption is strong, the index is uncertain too, even at long wavelengths. In a magnet one shift for all transitions is crude, and those within an ion's own shell, which colour many such crystals, are missing.", "The order of its spins splits polarisations that the given structure makes alike, so the spread of the onsets is unsure, and the birefringence may owe something to that order.", "The remaining notes are on the crystal's structure and ground state.", "Without a U, the gap in r²SCAN of a compound with moments on an open d shell can be several times too narrow."]}, "run_times": {"this_property": ["HSE06 single point with band energies (36 atoms, 20 k-points, bands at 8 k-points, spin-polarised): 96 s on 32 vCPUs (AMD EPYC).", "r²SCAN single point with independent-particle optics (36 atoms, 96 k-points, 288 bands, k·p interpolation between the k-points, spin-polarised): 3.5 min on 16 vCPUs (AMD EPYC).", "r²SCAN single point with independent-particle optics (36 atoms, 96 k-points, 1 k-point for the optics, 66 empty bands, spin-polarised): 81 s on 16 vCPUs (AMD EPYC).", "Together these used 2.1 vCPU-hours."]}}